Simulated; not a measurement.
{"formula": "Pt3AuB", "space_group": "C2/m", "property": "plasma frequency and Fermi velocity", "method": {"name": "r²SCAN", "program": "The DFT code and BoltzTraP2 26.3.1", "known_error": "In our tests on 28 metals, its plasma frequencies missed the measured ones by 13% in the median and were mostly too high, most of all in the magnets Fe and FeSn, at 1.7 and 2.6 times the measured."}, "notes": ["BoltzTraP2 interpolated the bands from 1177 irreducible k-points. The sums over the Fermi surface are at 300 K, without spin–orbit coupling. The plasma frequency is Drude's, unscreened. All electrons are taken to have one mean free path λ, which isn't calculated. Correlations that make electrons heavier are left out."], "values": {"plasma_frequency_eV": 5.91, "rms_fermi_velocity_1e5_m_per_s": 8.04, "resistivity_times_mean_free_path_1e-16_ohm_m2": 12.0, "lowest_plasma_frequency_eV": 5.28, "highest_plasma_frequency_eV": 6.29, "resistivity_times_mean_free_path_along_best_axis_1e-16_ohm_m2": 10.5, "resistivity_times_mean_free_path_along_worst_axis_1e-16_ohm_m2": 15.0}, "structure": {"cell": {"a": 5.595, "b": 9.791, "c": 5.509, "beta": 104.45}, "sites": [["Pt", "4i", 0.0617, 0, 0.2673], ["Pt", "8j", 0.1845, 0.2499, 0.7337], ["Au", "4i", 0.4361, 0, 0.736], ["B", "4g", 0, 0.1645, 0]], "relaxed_in": "r²SCAN", "starting_structure": "a calculated one from the Alexandria database"}, "ground_state": {"method": "r²SCAN", "program": "dft", "energy_above_hull_meV_per_atom": 0, "magnetic_order": "none"}, "notes_on_the_results": {"notes": ["The plasma frequency is 6.29 eV along b, 6.12 normal to the bc plane and 5.28 along c, with a root mean square of 5.91. On their own k-mesh, these sums have 0.30 states per eV and atom at the Fermi level.", "The resistivity times λ is 10.5 × 10⁻¹⁶ Ω m² along b, 11.3 at 2° from the normal to the bc plane and 15.0 at 2° from c, with a harmonic mean of 12.0."]}, "run_times": {"this_property": ["r²SCAN single point with band energies, 6 runs (10 atoms, 288 k-points): from 14 s (bands at 159 k-points) to 55 s (bands at 589 k-points) on 16 vCPUs (Intel Xeon), summing to 3.0 min.", "BoltzTraP2, band interpolation and Boltzmann transport, 3 runs (10 atoms, 6 bands): from 10 s (424 irreducible k-points) to 18 s (1,177 irreducible k-points) on 4 vCPUs (AMD EPYC), summing to 39 s.", "Together these used 50 vCPU-minutes."]}}